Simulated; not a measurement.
{"formula": "Ba2CeGeO6", "space_group": "Fm-3m", "property": "refractive index and optical absorption", "method": {"name": "r²SCAN by independent particles, moved to HSE06's gap, without excitons, local fields, phonons or spin–orbit coupling", "program": "dft", "known_error": "In our tests on 54 crystals with direct gaps over 1.2 eV, it missed the refractive index measured below the gap by 3% on average, while Abbe numbers were about a quarter too high, and absorption near the edge was often only half the measured."}, "notes": ["r²SCAN misplaces the f levels of Ce, so the transitions from or to them are unreliable.", "The onsets share the error of HSE06's gap. In our three tests on gaps that end in an empty f level, HSE06 without spin–orbit coupling lay 0 to 1.1 eV above the measured optical gap.", "The remaining notes are on the crystal's structure and ground state.", "The gap in r²SCAN is typically 20 to 30% too narrow, by our tests."], "caution": "Some of these results are doubtful; see the notes after them.", "structure": {"cell": {"a": 8.312}, "sites": [["Ba", "8c", 0.25, 0.25, 0.25], ["Ce", "4a", 0, 0, 0], ["Ge", "4b", 0.5, 0.5, 0.5], ["O", "24e", 0.2685, 0, 0]], "relaxed_in": "r²SCAN", "starting_structure": "a calculated one from the Alexandria database"}, "values": {"refractive_index_at_long_wavelengths": 2.05, "electronic_permittivity": 4.22, "refractive_index_at_589_nm": 2.11, "abbe_number": 27, "onset_of_direct_absorption_at_1_per_μm_eV": 4.14, "onset_above_band_gap_eV": 0.29, "onset_of_direct_absorption_at_10_per_μm_eV": 4.18, "direct_absorption_at_589_nm_per_μm": 0, "efficiency_of_an_ideal_solar_cell_0.5_μm_thick_by_direct_absorption_percent": 0.0}, "ground_state": {"method": "r²SCAN", "program": "dft", "energy_above_hull_meV_per_atom": 64, "magnetic_order": "none"}, "notes_on_the_results": {"notes": ["Every transition is moved up by 1.61 eV, which makes the least direct gap 3.86 eV, as in HSE06. That is also its band gap, to within 0.02 eV.", "The transition across r²SCAN's least direct gap, at Γ, is forbidden or nearly so: its Kane energy 2|p|²/m is under 0.01 eV. No transition at that point up to 3.0 eV higher has a mean Kane energy of 1 eV.", "Up to 11 eV, the mean ε₂, smoothed by 0.1 eV, has peaks of 2.0 at 4.3 eV, 4.3 at 5.8 eV and 6.7 at 9.0 eV.", "Spin–orbit coupling, which is left out, narrows the band gap by 0.06 eV, and may move the onsets by as much."]}, "run_times": {"this_property": ["HSE06 single point with band energies (10 atoms, 4×4×4 k-mesh, bands at 1 k-point): 24 s on 16 vCPUs (Intel Xeon).", "r²SCAN single point with independent-particle optics (10 atoms, 5×5×5 k-mesh, 95 bands, k·p interpolation between the k-points): 19 s on 4 vCPUs (Intel Xeon).", "r²SCAN single point with independent-particle optics (10 atoms, 5×5×5 k-mesh, 1 k-point for the optics, 37 empty bands): 8 s on 4 vCPUs (Intel Xeon).", "Together these used 8.2 vCPU-minutes."]}}